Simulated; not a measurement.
{"formula": "C18H28Br2", "space_group": "P-1", "property": "electric field gradients and quadrupole couplings", "method": {"name": "r²SCAN+rVV10", "program": "dft", "known_error": "In our tests on 74 crystals, 83 quadrupole couplings of various elements lay typically 10% from the measured ones, and within 25% four times in five, though small ones can be far off."}, "notes": ["The gradients are for atoms at rest. Vzz is the tensor's principal value of largest size. A coupling is the size of eQVzz/h, for the isotope's tabulated quadrupole moment Q (Stone, IAEA, INDC(NDS)-0833, 2021). A site's number counts its element's sites in the structure's order.", "Our tests had no ²H. Where water or a CH₃, NH₃ or NH₄ group turns, a measured coupling is an average, and can be far smaller.", "The remaining notes are on the crystal's structure and ground state.", "In a crystal of molecules, the gap in r²SCAN+rVV10 was typically 35 to 45% narrower than by G₀W₀ in our tests."], "caution": "Some of these results are doubtful; see the notes after them.", "values": {"sites": {"C1": {"Vzz_1e21_V_per_m2": -0.42, "asymmetry": 0.19}, "C2": {"Vzz_1e21_V_per_m2": -3.28, "asymmetry": 0.87}, "C3": {"Vzz_1e21_V_per_m2": 0.4, "asymmetry": 0.95}, "C4": {"Vzz_1e21_V_per_m2": 2.33, "asymmetry": 0.17}, "C5": {"Vzz_1e21_V_per_m2": 2.51, "asymmetry": 0.09}, "C6": {"Vzz_1e21_V_per_m2": -0.36, "asymmetry": 0.73}, "C7": {"Vzz_1e21_V_per_m2": 0.47, "asymmetry": 0.58}, "C8": {"Vzz_1e21_V_per_m2": 0.41, "asymmetry": 0.36}, "C9": {"Vzz_1e21_V_per_m2": 0.82, "asymmetry": 0.03}, "H1": {"Vzz_1e21_V_per_m2": 2.71, "asymmetry": 0.03, "isotope": "2H", "quadrupole_coupling_size_MHz": 0.187, "highest_NQR_line_MHz": 0.142}, "H2": {"Vzz_1e21_V_per_m2": 2.7, "asymmetry": 0.03, "isotope": "2H", "quadrupole_coupling_size_MHz": 0.186, "highest_NQR_line_MHz": 0.141}, "H3": {"Vzz_1e21_V_per_m2": 2.7, "asymmetry": 0.03, "isotope": "2H", "quadrupole_coupling_size_MHz": 0.187, "highest_NQR_line_MHz": 0.141}, "H4": {"Vzz_1e21_V_per_m2": 2.72, "asymmetry": 0.03, "isotope": "2H", "quadrupole_coupling_size_MHz": 0.188, "highest_NQR_line_MHz": 0.142}, "H5": {"Vzz_1e21_V_per_m2": 2.73, "asymmetry": 0.02, "isotope": "2H", "quadrupole_coupling_size_MHz": 0.188, "highest_NQR_line_MHz": 0.142}, "H6": {"Vzz_1e21_V_per_m2": 2.86, "asymmetry": 0.08, "isotope": "2H", "quadrupole_coupling_size_MHz": 0.198, "highest_NQR_line_MHz": 0.152}, "H7": {"Vzz_1e21_V_per_m2": 2.74, "asymmetry": 0.02, "isotope": "2H", "quadrupole_coupling_size_MHz": 0.189, "highest_NQR_line_MHz": 0.143}, "H8": {"Vzz_1e21_V_per_m2": 2.7, "asymmetry": 0.02, "isotope": "2H", "quadrupole_coupling_size_MHz": 0.187, "highest_NQR_line_MHz": 0.141}, "H9": {"Vzz_1e21_V_per_m2": 2.79, "asymmetry": 0.03, "isotope": "2H", "quadrupole_coupling_size_MHz": 0.192, "highest_NQR_line_MHz": 0.146}, "H10": {"Vzz_1e21_V_per_m2": 2.7, "asymmetry": 0.02, "isotope": "2H", "quadrupole_coupling_size_MHz": 0.186, "highest_NQR_line_MHz": 0.141}, "H11": {"Vzz_1e21_V_per_m2": 2.85, "asymmetry": 0.02, "isotope": "2H", "quadrupole_coupling_size_MHz": 0.197, "highest_NQR_line_MHz": 0.148}, "H12": {"Vzz_1e21_V_per_m2": 2.8, "asymmetry": 0.03, "isotope": "2H", "quadrupole_coupling_size_MHz": 0.193, "highest_NQR_line_MHz": 0.146}, "H13": {"Vzz_1e21_V_per_m2": 2.7, "asymmetry": 0.04, "isotope": "2H", "quadrupole_coupling_size_MHz": 0.187, "highest_NQR_line_MHz": 0.142}, "H14": {"Vzz_1e21_V_per_m2": 2.69, "asymmetry": 0.04, "isotope": "2H", "quadrupole_coupling_size_MHz": 0.186, "highest_NQR_line_MHz": 0.141}, "Br": {"Vzz_1e21_V_per_m2": 72.8, "asymmetry": 0.11, "Vzz_axis": "towards a neighbouring C", "isotope": "79Br", "quadrupole_coupling_size_MHz": 543, "highest_NQR_line_MHz": 272}}}, "structure": {"cell": {"a": 6.643, "b": 7.604, "c": 9.659, "alpha": 108.95, "beta": 99.37, "gamma": 108.21}, "sites": [["C", "2i", 0.0329, 0.0358, 0.3043], ["C", "2i", 0.0439, 0.5096, 0.8697], ["C", "2i", 0.1427, 0.0593, 0.8501], ["C", "2i", 0.1708, 0.5978, 0.1358], ["C", "2i", 0.2215, 0.6105, 0.0038], ["C", "2i", 0.2642, 0.1543, 0.3035], ["C", "2i", 0.3714, 0.1685, 0.84], ["C", "2i", 0.4345, 0.2324, 0.4582], ["C", "2i", 0.4526, 0.7248, 0.0053], ["H", "2i", 0.017, 0.8647, 0.6103], ["H", "2i", 0.0387, 0.9164, 0.3431], ["H", "2i", 0.0984, 0.1657, 0.9345], ["H", "2i", 0.1462, 0.9425, 0.8926], ["H", "2i", 0.2633, 0.2808, 0.2725], ["H", "2i", 0.3, 0.6729, 0.2443], ["H", "2i", 0.31, 0.0569, 0.2136], ["H", "2i", 0.3617, 0.2777, 0.7904], ["H", "2i", 0.3997, 0.3412, 0.5469], ["H", "2i", 0.4167, 0.0592, 0.759], ["H", "2i", 0.3966, 0.6938, 0.5433], ["H", "2i", 0.4287, 0.1077, 0.4927], ["H", "2i", 0.4464, 0.8344, 0.9554], ["H", "2i", 0.5039, 0.6203, 0.9249], ["Br", "2i", 0.0951, 0.5159, 0.6829]], "relaxed_in": "r²SCAN+rVV10", "starting_structure": "a measured one from the Crystallography Open Database"}, "ground_state": {"method": "r²SCAN+rVV10", "program": "dft", "energy_above_hull_meV_per_atom": 65, "magnetic_order": "none"}, "notes_on_the_results": {"notes": ["By Löwdin's projections, Br's p orbital along the axis of Vzz holds 1.21 electrons, and the two across it 1.93 each on average. These counts move charge from anions to cations, so they compare only between sites with like neighbours, and to about 0.03 electron. In our tests such counts followed large changes of a gradient, but not always those of about 10%.", "Where the asymmetry is near 1, Vzz's sign and axis say little.", "The remaining notes are on the crystal's structure and ground state.", "Its volume ends 5% smaller than in the measured structure from which it began. The calculation leaves out thermal and zero-point expansion."]}, "run_times": {"this_property": ["r²SCAN+rVV10 single point with electric field gradients (48 atoms, 120 k-points): 19 s on 16 vCPUs (Intel Xeon).", "r²SCAN+rVV10 single point (48 atoms, 120 k-points): 57 s on 16 vCPUs (Intel Xeon).", "Together these used 20 vCPU-minutes."]}}